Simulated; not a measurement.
{"formula": "Y3RhIr2ZnSn2", "space_group": "Amm2", "property": "plasma frequency and Fermi velocity", "method": {"name": "r²SCAN", "program": "The DFT code and BoltzTraP2 26.3.1", "known_error": "In our tests on 28 metals, its plasma frequencies missed the measured ones by 13% in the median and were mostly too high, most of all in the magnets Fe and FeSn, at 1.7 and 2.6 times the measured."}, "notes": ["BoltzTraP2 interpolated the bands from 501 irreducible k-points. The sums over the Fermi surface are at 300 K, without spin–orbit coupling. The plasma frequency is Drude's, unscreened. All electrons are taken to have one mean free path λ, which isn't calculated. Correlations that make electrons heavier are left out."], "values": {"plasma_frequency_eV": 3.06, "rms_fermi_velocity_1e5_m_per_s": 3.59, "resistivity_times_mean_free_path_1e-16_ohm_m2": 20.9, "lowest_plasma_frequency_eV": 1.72, "highest_plasma_frequency_eV": 4.29, "resistivity_times_mean_free_path_along_best_axis_1e-16_ohm_m2": 11.6, "resistivity_times_mean_free_path_along_worst_axis_1e-16_ohm_m2": 48.2}, "structure": {"cell": {"a": 3.858, "b": 12.779, "c": 7.437}, "sites": [["Y", "2a", 0, 0, 0], ["Y", "4d", 0, 0.2, 0.3738], ["Rh", "2a", 0, 0, 0.5753], ["Ir", "4e", 0.5, 0.1673, 0.0767], ["Zn", "2b", 0.5, 0, 0.319], ["Sn", "4e", 0.5, 0.1264, 0.7073]], "relaxed_in": "r²SCAN", "starting_structure": "a calculated one from the Open Quantum Materials Database"}, "ground_state": {"method": "r²SCAN", "program": "dft", "energy_above_hull_meV_per_atom": 34, "magnetic_order": "none"}, "notes_on_the_results": {"notes": ["The plasma frequency is 4.29 eV along a, 2.60 along c and 1.72 along b, with a root mean square of 3.06. On their own k-mesh, these sums have 0.57 states per eV and atom at the Fermi level.", "The resistivity times λ is 11.6 × 10⁻¹⁶ Ω m² along a, 27.0 along c and 48.2 along b, with a harmonic mean of 20.9."]}, "run_times": {"this_property": ["r²SCAN single point with band energies (9 atoms, 240 k-points, bands at 81 k-points): 35 s on 4 vCPUs (AMD EPYC).", "r²SCAN single point with band energies, 4 runs (9 atoms, 240 k-points): from 18 s (bands at 320 k-points) to 30 s (bands at 501 k-points) on 16 vCPUs (AMD EPYC), summing to 93 s.", "BoltzTraP2, band interpolation and Boltzmann transport, 3 runs (9 atoms, 6 bands): from 4 s (81 irreducible k-points) to 6 s (501 irreducible k-points) on 4 vCPUs (AMD EPYC), summing to 16 s.", "Together these used 28 vCPU-minutes."]}}